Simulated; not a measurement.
{"formula": "Sr2ZnOsO6", "space_group": "I4/m", "property": "relaxed structure and formation energy", "method": {"name": "r²SCAN", "program": "dft", "known_error": "On oxides and halides in our tests, it missed measured formation enthalpies by 0.07 eV per atom and volumes by 1% on average. Its competing phases and elements may have used any of our builds. Put on one zero, their energies agreed within 0.13 meV per atom in nine of ten, but about one magnetic run in fifty ended in another state."}, "notes": ["A learned potential took the relaxation's first steps, and DFT finished it. No distortion of lower symmetry was looked for, except any that an order of spins or orbitals brings, so the crystal may be unstable against one.", "The values with spin–orbit coupling rest on a further run, with no atom moved and the spins started along c. All the others leave it out.", "The hull is built from a list of measured and predicted phases of these elements, in the same method. Most of those were relaxed by a learned potential and then loosely by DFT, which in a few left the potential's cell as it was.", "In our tests the cohesive energies of 22 transition metals missed by 0.4 eV per atom on average, and a compound carries its elements' errors in proportion.", "The states at the Fermi level are averaged over about 0.1 eV.", "A label such as O1 counts that element's sites, in the structure's order.", "The formation energy is relative to fcc Sr (ferromagnetic in r²SCAN, unlike the real metal; the moments lower that metal by about 8 meV per Sr atom), hcp Zn, hcp Os and O₂ molecules.", "Our list of phases has no other structure of this formula, so none was compared.", "Without a U, r²SCAN can turn an insulating oxide or halide with moments into a metal.", "The magnetic orders were compared without spin–orbit coupling, which is strong on Os, and can change which is lowest.", "r²SCAN can give a metal moments that are too large, or that the real one lacks, and can choose the wrong order."], "caution": "Some of these results are doubtful; see the notes after them.", "structure": {"cell": {"a": 5.544, "c": 8.029}, "sites": [["Sr", "4d", 0, 0.5, 0.25], ["Zn", "2a", 0, 0, 0], ["Os", "2b", 0, 0, 0.5], ["O", "4e", 0, 0, 0.2598], ["O", "8h", 0.2193, 0.299, 0]], "relaxed_in": "r²SCAN", "before_relaxation": {"source": "a calculated one, made by putting other elements into a structure from the Materials Project or the Crystallography Open Database and relaxing it with the learned potential PET-OMat", "space_group": "I4/m", "cell": {"a": 5.586, "c": 8.208}, "sites": [["Sr", "4d", 0, 0.5, 0.25], ["Zn", "2a", 0, 0, 0], ["Os", "2b", 0, 0, 0.5], ["O", "4e", 0, 0, 0.2614], ["O", "8h", 0.2099, 0.3095, 0]]}}, "values": {"formation_energy_eV_per_atom": -2.154, "energy_above_hull_meV_per_atom": 0, "cohesive_energy_eV_per_atom": 5.18, "band_gap_eV": 0.0, "states_at_fermi_level_per_eV_per_atom": 0.42, "unenhanced_sommerfeld_coefficient_mJ_per_K2_per_mol_of_atoms": 0.99, "density_g_per_cm3": 7.09, "volume_Å3_per_atom": 12.34, "magnetic_order": "ferromagnetic", "kind_of_order_is_decided_in_this_method": true, "net_moment_μB_per_formula_unit": 2.0, "formation_energy_with_spin_orbit_eV_per_atom": -2.158, "band_gap_with_spin_orbit_eV": 0.0, "states_at_fermi_level_with_spin_orbit_per_eV_per_atom": 0.44, "dimensions_of_bonding": 3, "is_polar": false, "nearest_neighbours_Å": {"Os–O": 1.91, "Zn–O": 2.06, "Sr–O": 2.6}, "neighbours": {"Sr": "12 O (4 at 2.60, 4 at 2.77 and 4 at 3.03 Å) [SrO₁₂ cuboctahedron]", "Zn": "6 O (4 at 2.06 and 2 at 2.09 Å) [ZnO₆ octahedron]", "Os": "6 O (4 at 1.91 and 2 at 1.93 Å) [OsO₆ octahedron]", "O1": "1 Os at 1.93 Å, 1 Zn at 2.09 Å (Os–O–Zn 180°) and 4 Sr at 2.77 Å", "O2": "1 Os at 1.91 Å, 1 Zn at 2.06 Å (Os–O–Zn 162°) and 4 Sr (2 at 2.60 and 2 at 3.03 Å)"}, "shortest_distances_of_other_pairs_Å": {"Sr–Zn": 3.42, "Sr–Os": 3.42, "Sr–Sr": 3.92, "Zn–Os": 3.92}, "lowest_mixture_of_other_formulas": [{"formula": "Sr2OsO5", "space_group": "C2/m", "share_of_atoms": 0.8, "formation_energy_eV_per_atom": -2.281, "structure_is_from": "our own calculations"}, {"formula": "ZnO", "space_group": "P6_3mc", "share_of_atoms": 0.2, "formation_energy_eV_per_atom": -1.636, "structure_is_from": "the Materials Project"}], "energy_above_that_mixture_meV_per_atom": -2}, "notes_on_the_results": {"notes": ["Through its 12 O, Sr shares faces with 6 Sr, 4 Zn and 4 Os, and corners with 12 Sr. Through its 6 O, Zn shares faces with 8 Sr, and corners with 6 Os. Through its 6 O, Os shares faces with 8 Sr, and corners with 6 Zn.", "The Os ions lie on a symmetry axis and, by a rough count from the net moment, may have their d level partly filled. Uniform strains that split it led to no clearly lower state, but no run started from a Jahn–Teller distortion that alternates from ion to ion. So r²SCAN could have missed a gap that needs such a distortion, or an order of the orbitals or charges."]}, "run_times": {"relaxation_and_ground_state": ["r²SCAN single point, 11 runs: from 6 s (10 atoms, 144 k-points, spin-polarised, light settings) to 71 s (10 atoms, 864 k-points, spin-polarised) on 4 vCPUs, summing to 3.4 min.", "r²SCAN single point, 3 runs (spin-polarised): from 9 s (20 atoms, 72 k-points, light settings) to 36 s (20 atoms, 432 k-points) on 16 vCPUs (Intel Xeon), summing to 73 s.", "r²SCAN single point (20 atoms, 108 k-points, spin-polarised, light settings): 3 s on one H100 GPU.", "r²SCAN relaxation (10 atoms, 300 k-points, spin-polarised, 5 steps): 14 s on 4 vCPUs (AMD EPYC 9R45).", "r²SCAN relaxation (20 atoms, 150 k-points, spin-polarised, 9 steps): 29 s on 16 vCPUs (Intel Xeon).", "r²SCAN single point with band energies (10 atoms, 864 k-points, bands at 242 k-points, spin-polarised): 19 s on 16 vCPUs (AMD EPYC).", "r²SCAN single point with band energies (10 atoms, 864 k-points, bands at 15 k-points, spin-polarised): 48 s on 4 vCPUs (Intel Xeon Platinum 8488C).", "r²SCAN single point with density of states (10 atoms, 6×6×6 k-mesh, 12×12×12 k-mesh for the density of states, spin-polarised): 36 s on 4 vCPUs (Intel Xeon Platinum 8488C).", "r²SCAN+SOC single point with density of states (10 atoms, 6×6×6 k-mesh, 12×12×12 k-mesh for the density of states): 2.1 min on 4 vCPUs (Intel Xeon 6975P-C).", "Together these used 61 vCPU-minutes and 3 s of an H100."]}}